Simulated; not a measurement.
{"formula": "CaZn2Si2", "space_group": "I4/mmm", "property": "Seebeck coefficient against doping and temperature", "of": {"carriers": "holes"}, "method": {"name": "Boltzmann equation at a constant relaxation time, on HSE06's bands with spin–orbit coupling, as our own script fitted them to its levels and r²SCAN's", "program": "The DFT code and BoltzTraP2 26.3.1", "known_error": "In our tests on five undoped semimetals at 300 K, it had the wrong sign in two, and missed the measured coefficients by 8 to 79 μV/K, while it gave another, Fe₂VAl, a false gap of about 1 eV. In later tests with the DFT code on ScAs and WSi₂, whose bands overlap by over 1 eV, it had the right signs, and missed their small coefficients by up to 7 μV/K. Our only test on a doped crystal whose bands overlap by over 0.1 eV in r²SCAN was Cu₃SbSe₄, which is really a semiconductor, and there it missed measured coefficients by up to 370 μV/K."}, "notes": ["Each mass is that of one parabolic band with as many holes and the same conductivity or Seebeck coefficient. Those are of the holes alone, and count the undoped crystal's own among them.", "The values without an axis are for grains of all orientations side by side.", "While one sign of carrier conducts, the coefficient depends on how the relaxation time changes with energy, and not on its length. The second set of values has scattering in proportion to the density of states, which in doped crystals missed measurements by more, nearly always falling short, and sometimes had the wrong sign. Among undoped semimetals it had the measured sign in CoSi, NbP, NbAs, TaAs and ScAs, but on r²SCAN's bands not in Fe₂VAl.", "Doping only moves the Fermi level in the static crystal's bands, which is crude at 10²¹ per cm³. Phonon drag and polarons are left out, and whether the crystal can be so doped or so heated isn't calculated."], "caution": "Some of these results are doubtful; see the notes after them.", "values": {"seebeck_coefficient_microvolt_per_K": null}, "structure": {"cell": {"a": 4.204, "c": 10.121}, "sites": [["Ca", "2a", 0, 0, 0], ["Zn", "4d", 0, 0.5, 0.25], ["Si", "4e", 0, 0, 0.3844]], "relaxed_in": "r²SCAN", "starting_structure": "a calculated one from the Materials Project"}, "ground_state": {"method": "r²SCAN", "program": "dft", "energy_above_hull_meV_per_atom": 10, "magnetic_order": "none"}, "notes_on_the_results": {"notes": ["The fit to HSE06's levels misses by more than our check allows. The interpolation misses further points by about 19 meV, which is more than our check allows. So the figures are only a guide, and aren't counted as this crystal's values.", "The bands are r²SCAN's, corrected by a fit to HSE06's own levels at 100 k-points. Near the edges the fit misses a point that is left out of it by about 86 meV, on average.", "The bands have an overlap of 1.23 eV, against an overlap of 1.20 eV in r²SCAN with spin–orbit coupling. A narrow gap or an overlap can change much with the method, and these results with it.", "Within 0.3 eV of their top, the valence bands have maxima at a point near k = (0.08, 0.08, 1) (4 valleys), at a point near k = (0.38, 0.01, 0.99) (4 valleys, 0.04 eV lower), at a point near k = (0.32, 0.06, 0.99) (8 valleys, 0.13 eV lower), at a point near k = (0.21, 0.1, 0.98) (8 valleys, 0.20 eV lower) and further off at other points. Here k is in the reciprocal axes of the conventional cell. Near the conduction band's bottom the fit misses one of HSE06's own levels by 31 meV. Valleys with a barrier of under 15 meV between them count as one.", "BoltzTraP2 interpolated the bands from 818 k-points that symmetry leaves distinct, and misses further points in and around the overlap by about 19 meV.", "If the real crystal has a gap, even HSE06 may leave it too narrow or closed, since the structure was relaxed without one, which can move the bonds that set it.", "The undoped crystal's own electrons and holes change the coefficient by 10 μV/K or more up to 10²¹ per cm³ at 300 K, up to 10²¹ at 600 K and up to 10²¹ at 900 K, and the second set's often at heavier doping and lower temperature too. Those values hang on the overlap, and on giving electrons and holes the same relaxation time.", "The undoped values hang on the overlap, and the coefficient above all on the assumption that electrons and holes have the same relaxation time.", "The highest power factor is sought among the dopings of 10¹⁷ to 10²¹ per cm³ that give the coefficient the carriers' own sign, and leave the Fermi level within 0.5 eV of the overlap. At 300, 600 and 900 K it is still rising at one of those limits. At 300, 600 and 900 K its coefficient is under 100 μV/K in size, so the carriers' own conduction of heat would leave a poor thermoelectric."]}, "run_times": {"this_property": ["r²SCAN+SOC single point with band energies, 7 runs (5 atoms, 576 k-points): from 7 s (bands at 48 k-points) to 20 s (bands at 263 k-points) on 16 vCPUs (AMD EPYC), summing to 91 s.", "r²SCAN+SOC single point with band energies (5 atoms, 576 k-points, bands at 12 k-points): 13 s on 4 vCPUs (AMD EPYC).", "Gaussian-process model of a hybrid's correction to the bands, 5 runs: 1 to 2 s each on 4 vCPUs (AMD EPYC), summing to 8 s.", "HSE06+SOC single point with band energies, 4 runs (5 atoms, 75 k-points, light settings): from 3.6 min to 4.9 min (both of those: bands at 20 k-points) on 16 vCPUs (AMD EPYC), summing to 17 min.", "BoltzTraP2, band interpolation and Boltzmann transport (5 atoms, 6 bands, 818 irreducible k-points): 38 s on 4 vCPUs (Intel Xeon).", "BoltzTraP2, band interpolation and search for valleys (5 atoms, 6 bands, 818 irreducible k-points): 35 s on 4 vCPUs (Intel Xeon).", "Together these used 4.9 vCPU-hours."]}}